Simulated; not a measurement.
{"formula": "ScHf2TiN4", "space_group": "P2/m", "property": "band gap", "method": {"name": "HSE06, without phonons or spin–orbit coupling", "program": "dft", "known_error": "In our tests HSE06 left no gap in two magnets that are measured to have one of about 1 eV or more."}, "notes": ["The calculation keeps the crystal's symmetry, so it could miss a gap that needs orbitals or charges to order, or atoms to pair."], "caution": "The crystal's structure or ground state is in some doubt; see the notes after the results.", "values": {"band_gap_eV": 0.0, "sizes_of_the_largest_moments_within_atomic_spheres_μB": {"Ti": 0.62}}, "structure": {"cell": {"a": 5.435, "b": 3.156, "c": 5.468, "beta": 109.52}, "sites": [["Sc", "1a", 0, 0, 0], ["Hf", "1e", 0.5, 0.5, 0], ["Hf", "1g", 0.5, 0, 0.5], ["Ti", "1f", 0, 0.5, 0.5], ["N", "2m", 0.248, 0, 0.7469], ["N", "2n", 0.2511, 0.5, 0.2529]], "relaxed_in": "r²SCAN", "starting_structure": "a calculated one from the Alexandria database"}, "ground_state": {"method": "r²SCAN", "program": "dft", "energy_above_hull_meV_per_atom": 33, "band_gap_eV": 0.0, "band_gap_with_spin_orbit_eV": 0.0, "magnetic_order": "antiferromagnetic", "kind_of_order_is_decided_in_this_method": false}, "notes_on_the_results": {"notes": ["The remaining notes are on the crystal's structure and ground state.", "The magnetic order is undecided, since the lowest states are too close to rank with confidence. Only some starts reach its moments, and DFT often gives such a metal moments that the real one lacks, so this one's may not be real."]}, "run_times": {"this_property": ["HSE06 single point with band energies (16 atoms, 90 k-points, bands at 11 k-points, spin-polarised): 2.6 min on 16 vCPUs (AMD EPYC).", "PBEsol+U single point, 6 runs (16 atoms, 20 k-points, spin-polarised): 8 to 28 s each on 4 vCPUs (AMD EPYC), summing to 87 s.", "PBEsol+U search for the lowest filling of the orbitals (16 atoms, 20 k-points, spin-polarised, light settings): 51 s on 4 vCPUs (AMD EPYC).", "HSE06 single point with band energies, with its SCF unconverged (16 atoms, 90 k-points, bands at 11 k-points, spin-polarised): 4.1 min on 16 vCPUs (AMD EPYC).", "HSE06 single point with band energies (16 atoms, 90 k-points, bands at 11 k-points, spin-polarised): 20 min on 16 vCPUs (AMD EPYC).", "Together these used 7.2 vCPU-hours."]}}